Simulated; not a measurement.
{"formula": "TlS", "space_group": "I4/mcm", "property": "the gap and the moments in HISS, a hybrid with two range separations", "method": {"name": "a middle-range hybrid, starting from the crystal as relaxed in r²SCAN+rVV10", "program": "dft", "run_in": "HISS", "in_general": "HISS has exact exchange only at middle range (Lucero et al., 2012). Spin–orbit coupling and zero-point motion are left out. Allowing for those, in our tests it usually beat HSE06 in main-group semiconductors above 1.5 eV (tetrahedral ones mostly within 0.3), copper and silver halides, and wide-gap ionic crystals, though there it stays too narrow. Narrower gaps were too wide, and transition-metal oxides' by up to 3 eV. The DFT code gives the levels and the moments, and our own scripts find the band edges among them.", "caveats": ["Spin–orbit coupling, which is left out, may narrow this gap. In our tests on 202 insulators with thallium, pooled over methods from PBE and r²SCAN to hybrids and G₀W₀, it took 0.15 eV off the gap in the median, and up to 1.0.", "The authors of HISS fitted its three parameters partly to the band gaps of a small set of solids, and this crystal may have been among them."]}, "notes": ["The DFT code calculated the crystal as relaxed in r²SCAN+rVV10, with no atom moved, in HISS, which has exact exchange only at middle range, on PBE: at most 36%, where two electrons are 0.8 Å apart, and none where they meet or are far apart."], "structure": {"cell": {"a": 7.761, "c": 6.855}, "sites": [["Tl", "4a", 0, 0, 0.25], ["Tl", "4b", 0, 0.5, 0.25], ["S", "8h", 0.1745, 0.6745, 0]], "relaxed_in": "r²SCAN+rVV10", "starting_structure": "a measured one from the Crystallography Open Database"}, "values": {"band_gap_by_HISS_in_eV": 1.34, "excess_of_the_least_direct_gap_over_the_band_gap_by_HISS_in_eV": 0.35}, "notes_on_the_results": {"notes": ["Band gap (HISS): 1.34 eV, indirect, from the zone-boundary point k = (1, 0, 0) to a point near k = (0.5, 0.5, 0.26). The least direct gap is 1.69 eV, at the zone-boundary point k = (1, 0, 0). Spin–orbit coupling, which is left out, may narrow this gap. In our tests on 202 insulators with thallium, pooled over methods from PBE and r²SCAN to hybrids and G₀W₀, it took 0.15 eV off the gap in the median, and up to 1.0. r²SCAN+rVV10's own gap is 0.60 eV, and its least direct gap is 1.18 eV. Here k is in the reciprocal axes of the conventional cell."]}, "run_times": {"this_calculation": ["HISS single point with band energies (8 atoms, 5×5×5 k-mesh, bands at 5 k-points): 63 s on 16 vCPUs (AMD EPYC)."]}}